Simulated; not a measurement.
{"formula": "GeS2", "space_group": "Fdd2", "property": "relaxed structure and ground state", "method": {"name": "optB86b-vdW", "program": "VASP 6.6.1", "in_general": "The crystal is relaxed with density functional theory in VASP, a plane-wave PAW code, using optB86b-vdW, a nonlocal van der Waals functional, with spin. DFT starts from a learned potential's guess (PET-MAD or PET-OMat) where that lies near the starting structure, and from the starting structure too where the guess goes far. A few collinear magnetic orders are tried wherever a moment survives, and the relaxation keeps the starting symmetry unless such an order lowers it. All this is at 0 K, for perfectly ordered crystals, without zero-point energy, spin–orbit coupling or a Hubbard U. VASP gives the energies, forces and stresses, and our own optimiser moves the atoms and the cell, with the stress corrected for the finite cutoff."}, "values": {"volume_Å3_per_atom": 25.37, "density_g_per_cm3": 2.98, "formation_energy_eV_per_atom": -0.338, "band_gap_eV": 2.2, "least_direct_gap_eV": 2.31, "magnetic_order": "none"}, "structure": {"cell": {"a": 11.814, "b": 22.589, "c": 6.845}, "sites": [["Ge", "8a", 0, 0, 0], ["Ge", "16b", 0.1264, 0.1117, 0.2677], ["S", "16b", 0.0481, 0.4252, 0.2993], ["S", "16b", 0.0575, 0.3717, 0.8229], ["S", "16b", 0.0888, 0.2698, 0.4131]], "relaxed_in": "optB86b-vdW", "starting_structure": "a calculated one from the Materials Project", "before_relaxation": {"space_group": "Fdd2", "cell": {"a": 11.668, "b": 22.674, "c": 7.262}, "sites": [["Ge", "8a", 0, 0, 0], ["Ge", "16b", 0.1211, 0.1128, 0.2565], ["S", "16b", 0.0483, 0.4265, 0.3112], ["S", "16b", 0.0655, 0.3714, 0.795], ["S", "16b", 0.0912, 0.2724, 0.4061]]}}, "notes_on_the_results": {"notes": ["Relaxed GeS₂: space group Fdd2, 18 atoms in the primitive cell, 25.37 Å³ per atom, 2.98 g/cm³", "Neighbours: Ge1 has 4 S at 2.25 Å [GeS₄ tetrahedron, angles 104 to 121°]. Ge2 has 4 S (1 at 2.23, 2 at 2.24 and 1 at 2.26 Å) [GeS₄ tetrahedron, angles 99 to 115°]. S1 has 2 Ge at 2.25 and 2.26 Å (100° apart). S2 has 2 Ge at 2.24 Å (101° apart). S3 has 2 Ge at 2.23 and 2.25 Å (101° apart). The shortest Ge–Ge distance is 3.45 Å.", "Formation energy: −0.338 eV per atom, from Ge (space group Fd-3m) and orthorhombic S₈ (space group Fddd).", "Magnetism: no moments survive from a start with parallel spins.", "Band gap (optB86b-vdW): 2.20 eV, indirect, from a point near k = (1, 1, 0.22) to a point near k = (0, 0.46, 0.16). The least direct gap is 2.31 eV, at a point near k = (0, 0.25, 0.22). Here k is in the reciprocal axes of the conventional cell."]}, "run_times": {"this_calculation": ["The learned potential PET-MAD, first guess at the structure, which DFT may not use (18 atoms): 12 s on 4 vCPUs (AMD EPYC).", "VASP, optB86b-vdW single point, 2 runs (18 atoms): 52 s (15 k-points, spin-polarised, light settings) and 94 s (48 k-points) on 32 vCPUs (AMD EPYC).", "The learned potential PET-OMat, finite-difference Hessian to precondition DFT's relaxation, 2 runs (18 atoms): 10 to 11 s each on 4 vCPUs (AMD EPYC).", "VASP, optB86b-vdW relaxation, 2 runs (18 atoms, 15 k-points): 2.0 min (3 steps) and 4.6 min (7 steps) on 32 vCPUs (AMD EPYC).", "VASP, optB86b-vdW single point with band energies (18 atoms, 20 k-points, bands at 136 k-points): 5.0 min on 32 vCPUs (AMD EPYC).", "Together these used 7.6 vCPU-hours."]}}